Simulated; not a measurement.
{"formula": "TlInTe2", "space_group": "I4/mcm", "property": "the band gap as a Kohn–Sham gap plus an explicit derivative discontinuity", "method": {"name": "the GLLB-SC potential, starting from the crystal as relaxed in r²SCAN+rVV10", "program": "GPAW 26.7.0", "run_in": "GLLB-SC", "in_general": "Kuisma and colleagues' potential (2010) models exact exchange, and jumps when an electron is added. It runs self-consistently on the ground state's structure, in any antiferromagnetic order, without spin–orbit coupling. Against measured gaps (Tran and Blaha's list, 2017), at measured cells, ours err by 0.35 eV without bias for 29 common s–p semiconductors. They average 0.8 eV too high for 19 wide-gap insulators, and 0.9 too low for four copper(I) compounds. GPAW gives the levels and the discontinuity, and our own scripts find the band edges. Any check in JDFTx uses pseudopotentials from an atomic solver of our own, since it can't read GPAW's files."}, "structure": {"cell": {"a": 8.525, "c": 7.22}, "sites": [["Tl", "4a", 0, 0, 0.25], ["In", "4b", 0, 0.5, 0.25], ["Te", "8h", 0.1803, 0.6803, 0]], "relaxed_in": "r²SCAN+rVV10", "starting_structure": "a measured one from the Crystallography Open Database"}, "values": {"band_gap_in_GLLB-SC_in_eV": 0.98, "excess_of_the_least_direct_gap_over_the_band_gap_in_GLLB-SC_in_eV": 0.29}, "notes_on_the_results": {"notes": ["Band gap in GLLB-SC, by GPAW, on the structure that r²SCAN+rVV10 gave: 0.98 eV, indirect, from the zone-boundary point k = (1, 0, 0) to a point near k = (0.5, 0.5, 0.25). The least direct gap is 1.27 eV, at a point near k = (1, 0, 0.1). Here k is in the reciprocal axes of the conventional cell.", "The Kohn–Sham levels lie 0.68 eV apart, and the derivative discontinuity raises the empty ones by 0.30 eV.", "Band gap in r²SCAN+rVV10 itself, by our DFT code in the ground state: 0.71 eV, indirect, from the zone-boundary point k = (1, 0, 0) to a point near k = (0.5, 0.5, 0.26)."]}, "run_times": {"this_calculation": ["GPAW, GLLB-SC ground state and band-edge search (8 atoms, 4×4×4 k-mesh): 95 s on 16 vCPUs (AMD EPYC)."]}}